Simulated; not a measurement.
{"formula": "Ca2BiO2(AsO4)", "space_group": "Cmc2_1", "property": "Pockels effect", "method": {"name": "r²SCAN perturbation theory for χ⁽²⁾, the Raman tensors, the Born charges and the vibrations at Γ, in a clamped cell at 0 K and at low optical frequency", "program": "The DFT code, with our own scripts for combining those by Veithen, Gonze and Ghosez's formula", "known_error": "In our tests on ten bulk crystals with gaps over 1.5 eV in r²SCAN, a main entry was typically 16% from the measured one and 0.6 to 1.3 times it, but three or four times off against films of AlN and GaN, and other entries were rougher."}, "notes": ["r is in Voigt's notation, with x, y and z along a, b and c. Symmetry gives the entries that aren't listed, and all change sign in the inverted crystal.", "Each largest value is over all polarisations of the light and directions of the field. The field's sense, which isn't given, is the one that makes r positive, and its parts' signs follow that.", "A field E changes the refractive index n by −n³rE/2.", "Where a cation has a lone pair, as Pb, Bi and Sn can, r²SCAN can greatly overstate the polar distortion, as it did in PbTiO₃ and Sn₂P₂S₆.", "The tests that give the known error had no compound of Bi.", "The values leave out spin–orbit coupling.", "The remaining notes are on the crystal's structure and ground state.", "With spin–orbit coupling a gap in r²SCAN is usually too narrow, so it needn't be nearer the real one than the gap without."], "values": {"largest_r_pm_per_V": 1.21, "largest_n3r_pm_per_V": 7.46, "largest_n3r_over_the_permittivity_along_the_field_pm_per_V": 0.5, "of_the_largest_r": {"light_polarised": "along a", "field": "along c", "electrons_part_pm_per_V": 0.26, "ions_part_pm_per_V": 0.95, "clamped_permittivity_along_the_field": 14.9, "vibrations_that_give_most": [{"frequency_cm-1": 80, "part_pm_per_V": 0.89, "kinetic_energy": "44% on Bi, 27% on O and 22% on As"}, {"frequency_cm-1": 193, "part_pm_per_V": 0.38, "kinetic_energy": "45% on Ca and 42% on O"}, {"frequency_cm-1": 272, "part_pm_per_V": -0.32, "kinetic_energy": "89% on O"}]}, "r_pm_per_V": {"r13": 1.21, "r23": 0.68, "r51": 0.53, "r33": -0.52, "r42": 0.51}, "electrons_parts_pm_per_V": {"r13": 0.26, "r23": 0.12, "r51": 0.22, "r33": -0.23, "r42": 0.1}, "ions_parts_pm_per_V": {"r13": 0.95, "r23": 0.56, "r51": 0.31, "r33": -0.29, "r42": 0.41}, "refractive_indices_for_light_polarised": {"along a": 1.834, "along b": 1.841, "along c": 1.965}}, "structure": {"cell": {"a": 8.872, "b": 11.927, "c": 5.553}, "sites": [["Ca", "8b", 0.1973, 0.1061, 0], ["Bi", "4a", 0, 0.4099, 0.0096], ["As", "4a", 0, 0.1821, 0.4561], ["O", "4a", 0, 0.0522, 0.3276], ["O", "4a", 0, 0.1823, 0.7599], ["O", "8b", 0.1523, 0.4977, 0.7498], ["O", "8b", 0.1566, 0.2447, 0.344]], "relaxed_in": "r²SCAN", "starting_structure": "a measured one from the Crystallography Open Database"}, "ground_state": {"method": "r²SCAN", "program": "dft", "energy_above_hull_meV_per_atom": 0, "magnetic_order": "none"}, "notes_on_the_results": {"notes": ["The electrons' response keeps r²SCAN's own gap, which is about 3.9 eV on its k-mesh, though a mesh can miss the band edges. The cell is clamped, as above its acoustic resonances, so the part that a piezoelectric strain adds is left out.", "The product n³r is largest for about the same light and field as r.", "The ratio of n³r to the clamped permittivity along the field is largest for about the same light and field as r.", "The remaining notes are on the crystal's structure and ground state.", "Without spin–orbit coupling, a wide gap in r²SCAN of an oxide of Bi is typically within about 10% of the measured edge of absorption."]}, "run_times": {"this_property": ["r²SCAN DFPT Raman tensors and χ⁽²⁾ with their ground state (20 atoms, 3×3×3 k-mesh, 36-point k-mesh for the density and further k-points of its own for the field's response): 2.3 min on 16 vCPUs (AMD EPYC).", "r²SCAN DFPT Γ-point phonons, permittivity and Born charges with their ground state (20 atoms, 36 k-points, further k-points of its own for the field's response): 98 s on 4 vCPUs (AMD EPYC 9R45).", "Together these used 43 vCPU-minutes."]}}